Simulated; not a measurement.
{"fragment": "Rh(C2H4)Cp", "formula": "RhC7H9", "abbreviations": {"Cp": "cyclopentadienyl, C5H5"}, "face": "RhAl(110)", "about": "Part of a network of reactions for the thermal atomic layer deposition of RhAl on itself. The slab was cut from the crystal at rev-vdW-DF2's lattice (a = 2.990 Å), and is 6.4 Å thick, with its lowest 50% of atoms held and Al and Rh outermost. In rev-vdW-DF2 it had the lowest surface energy of 8 endings of 5 low-index faces that aren't polar, each in its smallest cell, at chemical potentials midway between those of the film's equilibria with its two neighbouring solids. In rev-vdW-DF2's tests of this slab with Cl, CO and an adatom, a finer k-mesh than the energies' moved an energy of adsorption by up to 0.04 eV (2.3%), a wider cell (where the site was the same) by 0.009 eV (0.5%), and more held layers by 0.06 eV (3.7%), where the percentages are of those energies' mean size.", "method": "Plane-wave PAW DFT. rev-vdW-DF2 made the structures and vibrations, from starts that learned potentials proposed, and r²SCAN+rVV10, optB88-vdW and RPBE are single points on those structures. optB88-vdW is close kin to rev-vdW-DF2, so their agreement shows little, and RPBE has no dispersion, so it binds large fragments too weakly. A star marks what is adsorbed. Each fragment is alone in its cell on a clean face, where a film that grows is crowded and rough. Energies are electronic, with no zero-point energy unless they say so. The slab is Al32Rh32, with its lowest 32 atoms held, in a cell of 1.01 nm² by 25 Å, with a dipole correction. Its k-mesh is 2×2 shifted for structures and 3×3 for energies, which are extrapolated from a Gaussian smearing of 0.2 eV. Each energy had a search for lower electronic states. rev-vdW-DF2's also tested for a magnet, and the other methods have spin only where it found one. Free molecules and solids were relaxed in rev-vdW-DF2 too, in cells and meshes of their own, and each method has one cutoff for them and the slab. Atoms count as bonded within 1.22 times the sum of their covalent radii plus 0.1 Å, and hollows of different stacking aren't told apart. Wavenumbers are with the slab held still, so by the reduced mass the stretch of a bond to one of its atoms is too low, by up to about half where that atom is much the lighter.", "search": "The learned potential PET-MAD relaxed 112 starts, which were made by docking it at random sites. It then tried 96 changes to the lowest. Another learned potential relaxed 144 more starts. DFT relaxed 5 of the proposed structures.", "known_errors": ["Against 9 binding energies of H, O and small molecules on Ru, Rh and Ir, derived from measurements, the mean absolute error was 0.33 eV (29% of the mean size) in rev-vdW-DF2, 0.49 (43%) in r²SCAN+rVV10, 0.33 (29%) in optB88-vdW and 0.29 (25%) in RPBE. In rev-vdW-DF2, all of them were too strong. RPBE's error is mostly that of NH₃ and two alkanes, which it binds too weakly or not at all. In rev-vdW-DF2, 7 differences between them of over 0.2 eV (0.61 on average) were 25% off, and 100% had the right sign. So rev-vdW-DF2 missed our pass mark (0.2 eV and 25%, with differences under 50% off and 85% right in sign). Trends between faces are barely tested. No measured case had a halogen, a precursor or a large ligand, or was on Mo or a compound.", "In all 26 whole reactions that were checked against tabulated enthalpies (of metal halides, carbonyls and RuO₄), all four methods put the way from the gaseous precursor to the film too far uphill, by a mean 1.6 to 1.9 eV a molecule (47% to 57% of the mean size). Their spread doesn't show this error, and how it's shared among the steps is unknown.", "A random 75 early fragments were searched again, about three times as hard and from another seed. In rev-vdW-DF2 that found a state over 0.1 eV lower (3% of a mean formation energy) in 6 of them, by at most 0.8 eV. The larger ones among them had had about 50 to 65 starts on PET-MAD, where later ones have 112."], "first_starts_that_became_something_else_on_PET-MAD": {"Rh(Cp)* + C2H4*": 2, "Rh(CH2CH)(Cp)* + H*": 1, "RhH(CH2CH)(Cp)*": 1}, "formation_energy_eV": {"reaction": "Rh(solid) + 7 CH4(g) → Rh(C2H4)(Cp)* + 9.5 H2(g)", "rev-vdW-DF2": 6.81, "r²SCAN+rVV10": 7.49, "optB88-vdW": 6.82, "RPBE": 9.03, "range": "2.22 eV, 29% of their mean size (0.68 eV without RPBE)", "signs": "agree"}, "in_rev-vdW-DF2": {"bonded": "Rh to 2 Al and 2 Rh; C to 1 Rh (×2); C to 1 Al and 1 Rh", "bonds_to_the_slab_Å": {"Rh1–Al(s)": [2.36, 2.49], "Rh1–Rh(s)": [2.82, 2.9], "C8–Rh(s)": [2.32], "C14–Rh(s)": [2.3], "C16–Rh(s)": [2.31], "C16–Al(s)": [2.37]}, "own_bonds_Å": {"Rh1–C2": 2.21, "Rh1–C5": 2.16, "C2–C5": 1.4, "Rh1–C10": 2.33, "C8–C10": 1.46, "Rh1–C12": 2.17, "C10–C12": 1.42, "C12–C14": 1.46, "C8–C16": 1.44, "C14–C16": 1.49}, "bader_charge_e": -1.14, "bader_charges_e": {"Rh1": -0.56, "C2": -0.12, "C5": -0.1, "C8": -0.1, "C10": -0.07, "C12": -0.09, "C14": -0.12, "C16": -0.3}, "work_function_eV": {"clean": 5.05, "with_it": 4.1}, "d_band_centre_of_the_bonded_atoms_when_clean_eV": -1.61, "largest_move_of_a_slab_atom_Å": 0.19, "wavenumbers_cm-1": "68 84 96 110 121 135 156 161 197 205 282 343 369 409 562 571 613 709 728 751 766 801 811 863 865 881 889 921 937 974 999 1037 1053 1188 1215 1222 1259 1292 1325 1379 1400 1480 2970 2989 3010 3040 3058 3072 3097 3100 3141", "poses_and_their_eV_above_it_on_the_structures_mesh": [["Rh to 2 Al and 2 Rh; C to 1 Rh (×2); C to 1 Al and 1 Rh", 0.0], ["Rh to 2 Al and 2 Rh; C to 1 Rh; C to 1 Al and 1 Rh", 0.04], ["Rh to 2 Al and 2 Rh; C to 1 Rh (×3)", 0.21], ["Rh to 2 Al and 2 Rh; C to 1 Al; C to 1 Rh", 0.36]], "structure_Å": "Rh1 0.00 0.00 1.81; C2 1.13 -1.67 2.71; H3 0.40 -2.47 2.89; H4 2.03 -1.98 2.18; C5 1.18 -0.54 3.54; H6 0.54 -0.45 4.42; H7 2.10 0.06 3.57; C8 -0.27 3.30 2.30; H9 0.30 4.17 2.61; C10 -0.11 2.01 2.99; H11 0.68 1.88 3.72; C12 -1.34 1.29 2.92; H13 -1.67 0.53 3.63; C14 -2.27 2.04 2.09; H15 -3.33 2.02 2.34; C16 -1.64 3.36 1.85; H17 -2.22 4.28 2.03; Al(s) 0.75 1.22 -0.07; Al(s) -1.14 -1.30 0.02; Rh(s) 1.52 -1.30 -0.18; Rh(s) -1.93 1.18 -0.01; Rh(s) -0.27 3.59 0.00; Al(s) -2.89 3.68 -0.14"}, "run_times": ["a search for a fragment's poses with the learned potential PET-MAD (81 atoms): 723 s on 16 vCPUs (Intel Xeon).", "relaxations with a learned potential, and not DFT (81 atoms): 18 s on one shared H100.", "rev-vdW-DF2 relaxation of a slab, 6 runs (64 to 81 atoms): 21 to 542 s each on 16 vCPUs (AMD EPYC, Intel Xeon).", "rev-vdW-DF2 single point on a slab, with a search for lower electronic states, 4 runs (64 to 81 atoms): 12 to 404 s each on 16 vCPUs (AMD EPYC, Intel Xeon).", "r²SCAN+rVV10 single point on a slab, with a search for lower electronic states, 2 runs (64 to 81 atoms): 72 to 148 s each on 16 vCPUs (AMD EPYC).", "optB88-vdW single point on a slab, with a search for lower electronic states, 2 runs (64 to 81 atoms): 21 to 27 s each on 16 vCPUs (AMD EPYC).", "RPBE single point on a slab, with a search for lower electronic states, 2 runs (64 to 81 atoms): 18 to 21 s each on 16 vCPUs (AMD EPYC).", "rev-vdW-DF2 force constants of an adsorbate by finite differences in the DFT code, 3 runs (81 atoms): 299 to 969 s each on 16 vCPUs (AMD EPYC, Intel Xeon)."]}